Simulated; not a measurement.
{"formula": "NaLa2IrO6", "space_group": "P2_1/c", "property": "surface energy and band edges", "of": {"face": "(0 1 0)", "termination": "O, with O at 0.29 Å and La at 0.94 Å beneath it as cut"}, "method": {"name": "r²SCAN on a slab, with HSE06 for the band edges that are marked so", "program": "dft", "known_error": "Magnets with a gap are untested, and on ten faces of other crystals ionisation energies were on average 0.8 eV too low in r²SCAN and 0.4 eV off in HSE06, and up to 1.7 and 1.1 too low."}, "notes": ["The slab was started in the crystal's magnetic order, and no other was tried at the face.", "The moments are sizes, for each element's outermost atoms, however deep those lie. Each is within a sphere whose radius is about 0.4 of its atom's shortest bond, so a change in that bond at the face changes the value by that alone.", "The cut breaks 13.3 La–O (2.43 to 2.71 Å), 4.4 Ir–O (1.93 Å) and 4.4 Na–O (2.27 Å) bonds per nm², for the two new faces together.", "The slab's atoms weren't shaken in DFT, so any distortion that orders the orbitals at the face may have been missed. In our tests with a U on six faces whose ions have a choice of orbitals, shaking lowered two surface energies, by 12 and 23%.", "The slab is bare and stoichiometric. A learned potential (PET-OMat) chose its cut and starting positions, from which r²SCAN relaxed it, with its middle held. A reconstruction may have been missed.", "The values leave out spin–orbit coupling.", "The remaining notes are on the crystal's structure and ground state.", "The magnetic orders were compared without spin–orbit coupling, which is strong on Ir, and can change which is lowest.", "r²SCAN can choose the wrong magnetic order, or give one to a crystal that really has none."], "caution": "Some of these results are doubtful; see the notes after them.", "structure": {"cell": {"a": 5.586, "b": 5.924, "c": 9.691, "beta": 123.44}, "sites": [["Na", "2a", 0, 0, 0], ["La", "4e", 0.2293, 0.0663, 0.744], ["Ir", "2d", 0.5, 0, 0.5], ["O", "4e", 0.1552, 0.1763, 0.449], ["O", "4e", 0.2806, 0.7247, 0.4441], ["O", "4e", 0.3666, 0.0398, 0.2635]], "relaxed_in": "r²SCAN", "starting_structure": "a measured one from the Crystallography Open Database", "slab": {"atoms": 80, "thickness_A": 23.7, "surface_cell": {"a": 5.59, "b": 8.09, "gamma": 88.3}}}, "values": {"surface_energy_J_per_m2": 1.25, "ionisation_energy_eV": 4.76, "electron_affinity_eV": 4.32, "ionisation_energy_hse06_eV": 5.65, "electron_affinity_hse06_eV": 4.0, "gap_at_face_eV": 0.44, "tensile_surface_stress_averaged_over_directions_N_per_m": -0.1, "outer_atoms_move_out_from_slab_middle_A": {"O": -0.34}, "moment_within_spheres_of_topmost_atoms_μB": {"Ir": 0.75}, "their_moment_within_spheres_in_the_crystal_μB": {"Ir": 0.82}}, "ground_state": {"method": "r²SCAN", "program": "dft", "energy_above_hull_meV_per_atom": 0, "magnetic_order": "antiferromagnetic"}, "notes_on_the_results": {"notes": ["Those differ slightly, which adds to the error of any difference between the runs, and can by itself fail a check.", "Another cut of this face gives 1.2 J/m².", "The remaining notes are on the crystal's structure and ground state.", "Without a U, the gap in r²SCAN of a compound with moments on an open d shell can be several times too narrow.", "By the formula's charges, its Ir has four 5d electrons, and in an octahedron spin–orbit coupling usually leaves such an ion with no moment (J = 0). So the real crystal may well have no moments on Ir, and no order of them. In our tests K₂OsBr₆ and Ba₂YIrO₆ kept their moments even with the coupling, though both are really non-magnetic (Warzanowski et al., doi:10.1103/PhysRevB.108.125120, 2023; and Hammerath et al., arXiv:1707.06027, 2017)."]}, "run_times": {"this_property": ["The learned potential PET-OMat, first guess at the structure, which DFT may not use (40 atoms): 8 s on 4 vCPUs (AMD EPYC).", "The learned potential PET-OMat, screening and relaxations of candidate slabs, 6 runs: from 14 s (at most 96 atoms) to 18 min (at most 200 atoms, 10 faces) on 16 vCPUs, summing to 32 min.", "r²SCAN relaxation in a fixed cell, 7 runs (spin-polarised, cell with vacuum): from 77 s (40 atoms, 12 k-points, 9 steps) to 11 min (160 atoms, 4 k-points, 8 steps) on 16 vCPUs (AMD EPYC), summing to 32 min.", "r²SCAN relaxation in a fixed cell (240 atoms, 4 k-points, spin-polarised, cell with vacuum, 7 steps): 24 min on 32 vCPUs (Intel Xeon).", "r²SCAN single point, 16 runs (spin-polarised): from 16 s (40 atoms, 6 k-points, cell with vacuum) to 14 min (240 atoms, 6 k-points, cell with vacuum) on 16 vCPUs, summing to 52 min.", "r²SCAN single point (120 atoms, 50 k-points, spin-polarised, cell with vacuum): 25 min on 32 vCPUs (Intel Xeon).", "r²SCAN single point with band energies, 6 runs (spin-polarised): from 12 s (40 atoms, 16 k-points, bands at 1 k-point) to 47 min (240 atoms, 6 k-points, bands at 14 k-points, cell with vacuum) on 16 vCPUs, summing to 81 min.", "r²SCAN single point (120 atoms, 18 k-points, spin-polarised, cell with vacuum): 1.7 h on 16 vCPUs (AMD EPYC).", "r²SCAN single point, with its SCF unconverged (120 atoms, 50 k-points, spin-polarised, cell with vacuum): 4.5 h on 32 vCPUs (Intel Xeon).", "r²SCAN single point, out of memory, 2 runs (120 atoms, 50 k-points, spin-polarised, cell with vacuum): 2 to 17 s each on 32 vCPUs (Intel Xeon).", "HSE06 single point with band energies (40 atoms, 16 k-points, bands at 2 k-points, spin-polarised): 2.0 min on 32 vCPUs (Intel Xeon).", "HSE06 single point, 3 runs (6 k-points, spin-polarised, cell with vacuum): from 2.7 min (40 atoms) to 15 min (80 atoms) on 16 vCPUs, summing to 23 min.", "Together these used 258 vCPU-hours.", "These runs were for 5 cuts of its faces together."]}}